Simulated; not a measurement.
{"formula": "Sc3InO", "space_group": "Pm-3m", "property": "electric field gradients and quadrupole couplings", "method": {"name": "r²SCAN", "program": "dft", "known_error": "In our tests on 74 crystals, 83 quadrupole couplings of various elements lay typically 10% from the measured ones, and within 25% four times in five, though small ones can be far off."}, "notes": ["The gradients are for atoms at rest. Vzz is the tensor's principal value of largest size. A coupling is the size of eQVzz/h, for the isotope's tabulated quadrupole moment Q (Stone, IAEA, INDC(NDS)-0833, 2021).", "Spin–orbit coupling is left out, which can move the gradients at and beside In. In our tests it moved some heavy elements' by next to nothing, and Bi's in Bi₂Se₃ by over half."], "structure": {"cell": {"a": 4.434}, "sites": [["Sc", "3c", 0, 0.5, 0.5], ["In", "1a", 0, 0, 0], ["O", "1b", 0.5, 0.5, 0.5]], "relaxed_in": "r²SCAN", "starting_structure": "a calculated one, made by putting other elements into a structure from the Materials Project or the Crystallography Open Database and relaxing it with the learned potential PET-OMat"}, "values": {"sites": {"Sc": {"Vzz_1e21_V_per_m2": -2.02, "asymmetry": 0.0, "Vzz_axis": "along ⟨100⟩ (towards a neighbouring O)", "isotope": "45Sc", "quadrupole_coupling_size_MHz": 10.7, "highest_NQR_line_MHz": 2.3}, "In": {"Vzz_1e21_V_per_m2": 0.0}, "O": {"Vzz_1e21_V_per_m2": 0.0}}}, "ground_state": {"method": "r²SCAN", "program": "dft", "energy_above_hull_meV_per_atom": 0, "magnetic_order": "none"}, "notes_on_the_results": {"notes": ["Among the atoms of Sc, Vzz lies along 3 different directions."]}, "run_times": {"this_property": ["r²SCAN single point with electric field gradients, 2 runs (5 atoms): 7 s (4,394 k-points) and 7 s (2,000 k-points) on 4 vCPUs (AMD EPYC)."]}}